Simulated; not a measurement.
{"formula": "Bi2TeS2", "space_group": "R3m", "property": "quasiparticle band gap", "method": {"name": "G₀W₀ from r²SCAN, without phonons or spin–orbit coupling", "program": "dft", "known_error": "In our tests on nine simple compounds of Tl, Pb or Bi, G₀W₀ from r²SCAN was 0.7 eV too wide on average without spin–orbit coupling."}, "notes": ["Spin–orbit coupling on Bi and Te can narrow the gap by tenths of an eV or more where their p or d states form a band edge, above all a degenerate one.", "The DFT code gives the quasiparticle levels, and our own scripts extrapolate them in plane waves and k-points and interpolate them onto a denser mesh of k-points.", "The remaining notes are on the crystal's structure and ground state.", "The ground state's two gaps alone don't show whether spin–orbit coupling has inverted the bands."], "caution": "Some of these results are doubtful; see the notes after them.", "structure": {"cell": {"a": 4.135, "c": 29.173}, "sites": [["Bi", "3a", 0, 0, 0], ["Bi", "3a", 0, 0, 0.2097], ["Te", "3a", 0, 0, 0.3957], ["S", "3a", 0, 0, 0.6035], ["S", "3a", 0, 0, 0.829]], "relaxed_in": "r²SCAN+rVV10", "starting_structure": "a calculated one, made by putting other elements into a structure from the Materials Project or the Crystallography Open Database and relaxing it with the learned potential PET-OMat"}, "values": {"band_gap_eV": 1.17, "gap_type": "direct", "valence_top_at": "Γ", "conduction_bottom_at": "Γ", "least_direct_gap_eV": 1.17, "numerical_error_eV": 0.06, "quasiparticle_weight_at_valence_top": 0.76, "quasiparticle_weight_at_conduction_bottom": 0.79, "gap_between_the_same_states_in_r²SCAN_eV": 0.96, "gap_between_the_same_states_with_bare_exchange_eV": 4.6, "band_gap_with_spin_orbit_eV": null}, "ground_state": {"method": "r²SCAN+rVV10", "program": "dft", "energy_above_hull_meV_per_atom": 21, "band_gap_eV": 0.94, "band_gap_with_spin_orbit_eV": 0.21, "magnetic_order": "none"}, "notes_on_the_results": {"notes": ["G₀W₀ starts from r²SCAN without rVV10, whose gap on this structure is 0.96 eV.", "On 128 k-points, with the screening and the empty bands cut off at 100 eV, G₀W₀'s gap is an unconverged 1.10 eV. Extrapolating the mesh, from 50 and 128 points, changes that by −0.01 eV. Extrapolating the basis, by runs with harder PAW files and cutoffs of up to 260 eV on a coarser mesh, and by a remainder that is fitted to higher cutoffs in small cells, changes it by +0.08 eV. The numerical error is about ±0.06 eV, mostly from the basis.", "The gap with spin–orbit coupling isn't given as a value. The coupling leaves r²SCAN with a least direct gap of 0.21 eV, too narrow to rule out an inversion of the bands. Adding its shifts all the same would leave 0.42 eV, which may be far out. If the bands are inverted, the shifts go to the wrong states, and that figure is too wide by about twice r²SCAN's inverted gap."]}, "run_times": {"this_property": ["G₀W₀@r²SCAN quasiparticle energies with their ground state, 5 runs (5 atoms): from 4 s (4 k-points, 356 bands, 100 eV screening cutoff) to 22 s (4 k-points, 1,408 bands, 260 eV screening cutoff) on 4 vCPUs (AMD EPYC), summing to 58 s.", "G₀W₀@r²SCAN quasiparticle energies with their ground state (5 atoms, 128 k-points, 356 bands, 100 eV screening cutoff): 33 s on 16 vCPUs (Intel Xeon).", "r²SCAN+rVV10 single point with band energies, 2 runs (5 atoms, 200 k-points): 7 s (bands at 2 k-points) and 12 s (bands at 24 k-points) on 4 vCPUs.", "r²SCAN single point, 2 runs (5 atoms): 4 s (100 k-points) and 9 s (338 k-points) on 4 vCPUs.", "r²SCAN single point with band energies, 4 runs (5 atoms): from 5 s (200 k-points, bands at 7 k-points) to 20 s (200 k-points, bands at 104 k-points) on 4 vCPUs, summing to 36 s.", "r²SCAN+SOC single point with band energies, 2 runs (5 atoms, 121 k-points): 12 s (bands at 8 k-points) and 30 s (with a search for the band edges over many further k-points) on 4 vCPUs.", "Together these used 20 vCPU-minutes."]}}